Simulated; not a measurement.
{"material": "HfAs2", "space_group": "Pnma (62)", "method": "Plane-wave PAW DFT in our DFT code, on a perfect, fully ordered crystal, which may really be disordered, or stable only at another pressure or temperature. The main method, r²SCAN, relaxed it at 0 K within its space group, and searched its primitive cell for a lower electronic or magnetic state. Its Fermi surface is in r²SCAN, PBEsol, LAK (the meta-GGA of Lebeda, Aschebrock and Kümmel), HSE06 and r²SCAN with spin–orbit coupling, all from that structure and any moments, with no further search. Spin–orbit coupling is left out unless it's named. The interpolated bands were cut into sheets at a row of energies, for a thermal mean at 295 K, and Chambers's formula was summed over the electrons' semiclassical orbits on them, without magnetic breakdown. Except in any section on phonons, the scattering isn't calculated. Every state is assumed to have either the same mean free path λ or the same relaxation time, whose size then cancels from the weak-field Hall coefficient.", "definitions": "The Hall tensor R is that of E = (R B) × J, and is negative for electrons. Its mean is a third of its trace. The Hall density is 1/|eR|, from that mean, and counts the carriers only for a single round pocket. ρλ is the resistivity times an equal path, and its mean is that of the mean conductivity. The Hall mobility is the size of the mean R over the mean resistivity, so in an anisotropic metal it mixes directions. It's left out where the anisotropy is extreme, or puts it above the mobility for every choice of axes. The ballistic conductance is per area of the named plane. x lies along a, y in the plane of a and b, and z at right angles to both.", "tests": "Our tests, as shares of a Hall tensor's largest component (or of 0.5e-10 m³/C, if that is more), for assumed scattering: in the main method, finer meshes and sheets moved about 4,000 metals' tensors at 0 K by a median 0.3%, about one in 100 by over 10%, and the worst by 56%. Our own sum over the triangles stands in for the orbits where the usual sheets failed, where ρλ differs over tenfold between directions, or where the tensors at 0 and 295 K lie very far apart. In PBEsol, VASP with BoltzTraP2 repeated 131 cells of up to 8 atoms within a median 2.5% for equal paths and 5% for equal times, though a tenth were over about 20% off, and the worst 73%. The finer settings moved the mean transverse magnetoresistance at 100 T nm by a median 0.3% of itself and up to 20%, where it's over 0.001%. HSE06's k-mesh is twice as coarse as the others', and neither it nor the phonons' meshes were tested.", "lab_check": "Our Hall coefficients missed their lab check, which was fixed beforehand for equal paths. In 15 nonmagnetic compounds at room temperature, two of them silicides and none an aluminide, the main method's differed from the measured ones by a median 59%, with one sign wrong, and 5 of 14 elements' signs were wrong too. For equal times the compounds' differed by 57%, with no sign wrong. With the phonons' own scattering they differed by 39%, with no sign wrong, in the 14 that gave a value. Most of the measurements are of films or were read off figures, and three doubtful ones were left out. Other studies of three of our worst misses, which we looked for only afterwards, differ from those used by up to tenfold and lie nearer to ours, so these figures may overstate our errors up to twofold.", "series": ["The As–Hf system: Hall coefficients"], "doubts": ["Some of these results are doubtful; see the notes after them."], "with_the_phonons'_scattering": "Its phonons weren't calculated, so its stability is unchecked too.", "Hall_coefficient_at_295_K_for_assumed_scattering_1e-10_m3_C": {"r²SCAN": {"equal_mean_free_paths": {"field along a": 59.3, "field along b": -55.0, "field along c": -2.28, "mean": 0.689}, "equal_relaxation_times": {"field along a": 87.7, "field along b": -6.26, "field along c": 34.5, "mean": 38.7}}, "PBEsol": {"equal_mean_free_paths": {"field along a": 61.8, "field along b": -75.3, "field along c": -18.3, "mean": -10.6}, "equal_relaxation_times": {"field along a": 82.3, "field along b": -33.8, "field along c": 19.2, "mean": 22.6}}, "LAK": {"equal_mean_free_paths": {"field along a": 49.4, "field along b": -48.4, "field along c": 5.59, "mean": 2.18}, "equal_relaxation_times": {"field along a": 77.9, "field along b": -3.26, "field along c": 37.3, "mean": 37.3}}, "HSE06": {"equal_mean_free_paths": {"field along a": 53.7, "field along b": -30.5, "field along c": 22.2, "mean": 15.1}, "equal_relaxation_times": {"field along a": 80.6, "field along b": 9.78, "field along c": 49.1, "mean": 46.5}}, "r²SCAN with spin–orbit coupling": {"equal_mean_free_paths": {"field along a": 54.2, "field along b": -60.7, "field along c": -4.53, "mean": -3.69}, "equal_relaxation_times": {"field along a": 97.1, "field along b": 2.15, "field along c": 40.8, "mean": 46.7}}}, "its_mean_for_equal_paths": {"sign": "The methods disagree on its sign.", "range_across_methods_1e-10_m3_C": 25.7, "as_percent_of_their_mean_size": 400.0, "equal_times_give_the_opposite_sign_in": ["PBEsol", "r²SCAN with spin–orbit coupling"]}, "from_that_mean": {"HSE06": {"sign": "as of holes", "Hall_density_1e22_per_cm3": 0.412, "Hall_density_per_atom": 0.0775, "Hall_mobility_for_each_nm_of_path_cm2_V_s": 1.31}}, "by_band_in_r²SCAN_for_equal_paths": {"about": "The bands near the Fermi level, upwards in energy, but for those with next to no part. Two that a screw axis sticks together on a face of the zone count as one.", "bands": [{"percent_of_the_conductivity": 49.2, "part_of_the_mean_Hall_coefficient_1e-10_m3_C": 53.8}, {"percent_of_the_conductivity": 50.8, "part_of_the_mean_Hall_coefficient_1e-10_m3_C": -53.1}]}, "magnetoresistance": {"about": "The rise of the resistivity in a field, in % and to no finer than 0.001, for equal paths. It depends only on the field times the path. A mean is over fields and currents along x, y and z. These values have no lab check.", "transverse_mean": {"r²SCAN": {"100 T nm": 3.6, "1000 T nm": 100.0}, "PBEsol": {"100 T nm": 3.7, "1000 T nm": 130.0}, "LAK": {"100 T nm": 3.5, "1000 T nm": 100.0}, "HSE06": {"100 T nm": 3.2, "1000 T nm": 99.0}, "r²SCAN with spin–orbit coupling": {"100 T nm": 3.4, "1000 T nm": 110.0}}, "longitudinal_mean": {"r²SCAN": {"100 T nm": 1.4, "1000 T nm": 18.0}, "PBEsol": {"100 T nm": 1.4, "1000 T nm": 22.0}, "LAK": {"100 T nm": 1.5, "1000 T nm": 17.0}, "HSE06": {"100 T nm": 1.6, "1000 T nm": 17.0}, "r²SCAN with spin–orbit coupling": {"100 T nm": 1.2, "1000 T nm": 15.0}}, "in_r²SCAN_at_100_T_nm": {"field along x": {"current along x": 0.25, "current along y": 1.7, "current along z": 1.6}, "field along y": {"current along x": 3.0, "current along y": 1.6, "current along z": 6.0}, "field along z": {"current along x": 2.8, "current along y": 6.7, "current along z": 2.3}}}, "Fermi_surface": {"r²SCAN": {"rho_lambda_1e-16_ohm_m2": {"along a": 65.7, "along b": 106.0, "along c": 168.0, "mean": 98.0}, "mean_speed_1e5_m_s": 4.89, "ballistic_conductance_1e15_S_m2": {"(001)": 0.0506, "(100)": 0.0975, "(010)": 0.0701, "(110)": 0.0802, "(101)": 0.086, "(011)": 0.0688, "(111)": 0.0781}}, "PBEsol": {"rho_lambda_1e-16_ohm_m2": {"along a": 61.2, "along b": 121.0, "along c": 161.0, "mean": 97.5}, "mean_speed_1e5_m_s": 4.98, "ballistic_conductance_1e15_S_m2": {"(001)": 0.0519, "(100)": 0.102, "(010)": 0.0653, "(110)": 0.0773, "(101)": 0.0902, "(011)": 0.0643, "(111)": 0.0754}}, "LAK": {"rho_lambda_1e-16_ohm_m2": {"along a": 68.6, "along b": 103.0, "along c": 166.0, "mean": 98.9}, "mean_speed_1e5_m_s": 4.94, "ballistic_conductance_1e15_S_m2": {"(001)": 0.0519, "(100)": 0.0949, "(010)": 0.0708, "(110)": 0.0799, "(101)": 0.0836, "(011)": 0.0698, "(111)": 0.0779}}, "HSE06": {"rho_lambda_1e-16_ohm_m2": {"along a": 82.8, "along b": 117.0, "along c": 185.0, "mean": 115.0}, "mean_speed_1e5_m_s": 5.59, "ballistic_conductance_1e15_S_m2": {"(001)": 0.0465, "(100)": 0.0803, "(010)": 0.0628, "(110)": 0.0681, "(101)": 0.0708, "(011)": 0.0616, "(111)": 0.0665}}, "r²SCAN with spin–orbit coupling": {"rho_lambda_1e-16_ohm_m2": {"along a": 69.8, "along b": 109.0, "along c": 183.0, "mean": 104.0}, "mean_speed_1e5_m_s": 4.7, "ballistic_conductance_1e15_S_m2": {"(001)": 0.047, "(100)": 0.092, "(010)": 0.0674, "(110)": 0.0764, "(101)": 0.0809, "(011)": 0.066, "(111)": 0.0742}}}, "at_0_K": {"Hall_coefficient_1e-10_m3_C": {"r²SCAN": {"equal_mean_free_paths": {"field along a": 75.7, "field along b": -64.4, "field along c": 9.84, "mean": 7.03}, "equal_relaxation_times": {"field along a": 97.7, "field along b": -11.2, "field along c": 38.1, "mean": 41.6}}, "PBEsol": {"equal_mean_free_paths": {"field along a": 58.7, "field along b": -108.0, "field along c": -19.3, "mean": -22.7}, "equal_relaxation_times": {"field along a": 85.2, "field along b": -52.6, "field along c": 18.8, "mean": 17.1}}, "LAK": {"equal_mean_free_paths": {"field along a": 55.4, "field along b": -47.5, "field along c": 21.3, "mean": 9.73}, "equal_relaxation_times": {"field along a": 85.5, "field along b": -1.28, "field along c": 42.0, "mean": 42.1}}, "HSE06": {"equal_mean_free_paths": {"field along a": 56.8, "field along b": -37.9, "field along c": 23.1, "mean": 14.0}, "equal_relaxation_times": {"field along a": 84.3, "field along b": 16.9, "field along c": 52.8, "mean": 51.3}}, "r²SCAN with spin–orbit coupling": {"equal_mean_free_paths": {"field along a": 73.6, "field along b": -62.0, "field along c": 9.02, "mean": 6.88}, "equal_relaxation_times": {"field along a": 111.0, "field along b": -3.24, "field along c": 45.0, "mean": 50.8}}}, "largest_change_of_a_component_with_finer_meshes_and_sheets_in_r²SCAN": {"equal_mean_free_paths": {"1e-10_m3_C": 0.08, "percent_of_the_largest_component": 0.1}, "equal_relaxation_times": {"1e-10_m3_C": 0.21, "percent_of_the_largest_component": 0.2}}}, "copper_calculated_likewise": {"Hall_coefficient_at_295_K_1e-10_m3_C": {"with_the_phonons'_scattering": {"r²SCAN": -0.399, "PBEsol": -0.389, "RPBE": -0.477}, "equal_mean_free_paths": {"r²SCAN": -0.357, "PBEsol": -0.358, "LAK": -0.35, "HSE06": -0.375}, "equal_relaxation_times": {"r²SCAN": -0.452, "PBEsol": -0.453, "LAK": -0.444, "HSE06": -0.472}}, "transverse_magnetoresistance_at_100_T_nm_percent": {"r²SCAN": 0.027, "PBEsol": 0.027, "LAK": 0.027, "HSE06": 0.028}}, "structure_in_r²SCAN": {"conventional_cell": {"lengths_A": [6.8008, 3.6956, 8.9748], "angles_deg": [90.0, 90.0, 90.0]}, "primitive_vectors_A": [[6.8008, 0.0, 0.0], [0.0, 3.6956, 0.0], [0.0, 0.0, 8.9748]], "fractional_sites": [["Hf", 0.2264, 0.25, 0.1617], ["Hf", 0.2736, 0.75, 0.6617], ["Hf", 0.7736, 0.75, 0.8383], ["Hf", 0.7264, 0.25, 0.3383], ["As", 0.0817, 0.25, 0.8522], ["As", 0.4183, 0.75, 0.3522], ["As", 0.9183, 0.75, 0.1478], ["As", 0.5817, 0.25, 0.6478], ["As", 0.1182, 0.25, 0.4577], ["As", 0.3818, 0.75, 0.9577], ["As", 0.8818, 0.75, 0.5423], ["As", 0.6182, 0.25, 0.0423]]}, "notes_on_the_results": {"doubts": ["For a field along at least one axis, the Hall coefficient's sign depends on the scattering.", "In r²SCAN its bands' parts of the mean Hall coefficient for equal paths nearly cancel, so unequal scattering could change even its sign.", "In r²SCAN its ρλ differs 2.6-fold between directions, so a polycrystal's Hall coefficient can lie far from this mean."]}, "run_times": ["r²SCAN relaxation of the crystal, with a search for lower electronic states, in our DFT code (12 atoms): 243 s on 32 vCPUs (Intel Xeon).", "r²SCAN Fermi sheets at 295 K, with their orbits in a magnetic field, in our DFT code (12 atoms): 496 s on 16 vCPUs (Intel Xeon).", "r²SCAN Fermi sheets at 0 K, with their orbits in a magnetic field, in our DFT code, 2 runs (12 atoms): 37 to 87 s each on 16 vCPUs (AMD EPYC, Intel Xeon).", "PBEsol Fermi sheets at 295 K, with their orbits in a magnetic field, in our DFT code (12 atoms): 95 s on 16 vCPUs (AMD EPYC).", "PBEsol Fermi sheets at 0 K, with their orbits in a magnetic field, in our DFT code (12 atoms): 26 s on 16 vCPUs (AMD EPYC).", "LAK Fermi sheets at 295 K, with their orbits in a magnetic field, in our DFT code (12 atoms): 123 s on 16 vCPUs (Intel Xeon).", "LAK Fermi sheets at 0 K, with their orbits in a magnetic field, in our DFT code (12 atoms): 73 s on 16 vCPUs (Intel Xeon).", "HSE06 Fermi sheets at 295 K, with their orbits in a magnetic field, in our DFT code (12 atoms): 155 s on 16 vCPUs (AMD EPYC).", "HSE06 Fermi sheets at 0 K, with their orbits in a magnetic field, in our DFT code (12 atoms): 124 s on 16 vCPUs (Intel Xeon).", "r²SCAN with spin–orbit coupling Fermi sheets at 295 K, with their orbits in a magnetic field, in our DFT code (12 atoms): 268 s on 16 vCPUs (Intel Xeon).", "r²SCAN with spin–orbit coupling Fermi sheets at 0 K, with their orbits in a magnetic field, in our DFT code (12 atoms): 130 s on 16 vCPUs (AMD EPYC)."]}